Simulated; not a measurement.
{"formula": "GaAl5", "space_group": "P-3m1", "property": "relaxed structure and formation energy", "method": {"name": "r²SCAN", "program": "dft", "known_error": "On alloys and other crystals with few anions or none in our tests, it missed measured formation enthalpies by 0.05 eV per atom and volumes by 1.5% on average. Its competing phases and elements may have used any of our builds. Put on one zero, their energies agreed within 0.13 meV per atom in nine of ten, but about one magnetic run in fifty ended in another state."}, "notes": ["A learned potential took the relaxation's first steps, and DFT finished it. No distortion of lower symmetry was looked for, except any that an order of spins or orbitals brings, so the crystal may be unstable against one.", "The hull is built from a list of measured and predicted phases of these elements, in the same method. Most of those were relaxed by a learned potential and then loosely by DFT, which in a few left the potential's cell as it was.", "The states at the Fermi level are averaged over about 0.1 eV.", "A label such as Al1 counts that element's sites, in the structure's order.", "The formation energy is relative to α-Ga and fcc Al."], "caution": "Some of these results are doubtful; see the notes after them.", "values": {"formation_energy_eV_per_atom": 0.033, "energy_above_hull_meV_per_atom": 33, "cohesive_energy_eV_per_atom": 3.43, "band_gap_eV": 0.0, "states_at_fermi_level_per_eV_per_atom": 0.38, "unenhanced_sommerfeld_coefficient_mJ_per_K2_per_mol_of_atoms": 0.9, "density_g_per_cm3": 3.52, "volume_Å3_per_atom": 16.1, "magnetic_order": "none", "dimensions_of_bonding": 3, "is_polar": false, "nearest_neighbours_Å": {"Al–Al": 2.8, "Ga–Al": 2.82}, "neighbours": {"Ga": "6 Al at 2.82 Å and 6 Ga at 2.86 Å [cuboctahedron]", "Al1": "12 Al (6 at 2.81 and 6 at 2.86 Å) [cuboctahedron]", "Al2": "9 Al (3 at 2.80 and 6 at 2.86 Å) and 3 Ga at 2.82 Å [cuboctahedron]", "Al3": "12 Al (3 at 2.80, 3 at 2.81 and 6 at 2.86 Å) [cuboctahedron]"}, "lowest_mixture_of_other_formulas": [{"formula": "Al", "share_of_atoms": 0.833}, {"formula": "Ga", "share_of_atoms": 0.167}], "energy_above_that_mixture_meV_per_atom": 33}, "structure": {"cell": {"a": 2.856, "c": 13.675}, "sites": [["Ga", "1a", 0, 0, 0], ["Al", "1b", 0, 0, 0.5], ["Al", "2d", "1/3", "2/3", 0.1675], ["Al", "2d", "1/3", "2/3", 0.6667]], "relaxed_in": "r²SCAN", "before_relaxation": {"source": "a calculated one from the Alexandria database", "space_group": "P-3m1", "cell": {"a": 2.866, "c": 14.147}, "sites": [["Ga", "1a", 0, 0, 0], ["Al", "1b", 0, 0, 0.5], ["Al", "2d", "1/3", "2/3", 0.1699], ["Al", "2d", "1/3", "2/3", 0.6647]]}}, "notes_on_the_results": {"notes": ["Another structure of this formula, one from Alexandria in space group Cmmm, lies 1 meV per atom above the crystal, which counts as a tie, and has nearly the same volume.", "No moments survive from a start with parallel spins."]}, "run_times": {"relaxation_and_ground_state": ["The learned potential PET-MAD, first guess at the structure, which DFT may not use (6 atoms): 9 s on 4 vCPUs (Intel Xeon).", "r²SCAN single point, 4 runs (6 atoms): from 5 s (432 k-points, light settings) to 10 s (972 k-points) on 4 vCPUs (AMD EPYC), summing to 30 s.", "r²SCAN relaxation (6 atoms, 441 k-points, 4 steps): 8 s on 4 vCPUs (AMD EPYC).", "r²SCAN relaxation (6 atoms, 972 k-points, 6 steps): 7 s on 16 vCPUs (AMD EPYC).", "r²SCAN single point with band energies (6 atoms, 576 k-points, bands at 231 k-points): 12 s on 4 vCPUs (AMD EPYC).", "Together these used 5.8 vCPU-minutes."]}}